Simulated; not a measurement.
{"step": "CH2C* → CHC* + H*", "face": "Ir(211)", "about": "Part of a network of reactions for the thermal atomic layer deposition of Ir on itself. The slab was cut from the crystal at rev-vdW-DF2's lattice (a = 3.859 Å), and is 8.5 Å thick, with its lowest 50% of atoms held. It has (111) terraces three atoms wide, between (100) steps. In rev-vdW-DF2's tests of this slab with Cl, CO and an adatom, a finer k-mesh than the energies' moved an energy of adsorption by up to 0.008 eV (0.4%), a wider cell (where the site was the same) by 0.009 eV (0.5%), and more held layers by 0.02 eV (1.2%), where the percentages are of those energies' mean size.", "method": "Plane-wave PAW DFT in our DFT code. rev-vdW-DF2 made the structures and vibrations, from starts that learned potentials proposed, and r²SCAN+rVV10, optB88-vdW and RPBE are single points on those structures. optB88-vdW is close kin to rev-vdW-DF2, so their agreement shows little, and RPBE has no dispersion, so it binds large fragments too weakly. A star marks what is adsorbed. Each fragment is alone in its cell on a clean face, where a film that grows is crowded and rough. Energies are electronic, with no zero-point energy unless they say so. The slab is Ir72, with its lowest 36 atoms held, in a cell of 1.09 nm² by 25 Å, with a dipole correction. Its k-mesh is 2×2 shifted for structures and 3×3 shifted for energies, which are extrapolated from a Gaussian smearing of 0.2 eV. Each energy had a search for lower electronic states. rev-vdW-DF2's also tested for a magnet, and the other methods have spin only where it found one. Wavenumbers are with the slab held still, so by the reduced mass the stretch of a bond to one of its atoms is too low, by up to about half where that atom is much the lighter. Reactants and products are each at their lowest found, and apart, from runs that aren't among those timed here. Atoms count as bonded within 1.22 times the sum of their covalent radii plus 0.1 Å, and hollows of different stacking aren't told apart.", "search": "The learned potential PET-MAD began 18 scans and 40 guesses with the bonds half made, and refined the lowest, which it also tried at 24 other places. Another learned potential climbed from 32 copies of the lowest tops. DFT tried 1 of the lowest paths, and a lower one may exist. Moves between sites and conformers are taken to be faster than the step. One calculator jumped between all these structures, which is the likely cause of any warning on its trajectory's energy.", "known_errors": ["Against 15 barriers of small molecules on Ru, Rh, Ir and NiAl, derived from measurements (three are those of functionals that match molecular beams, one of them RPBE), the mean absolute error was 0.41 eV (46% of the mean size) in rev-vdW-DF2, 0.50 (55%) in r²SCAN+rVV10, 0.35 (39%) in optB88-vdW and 0.16 (18%) in RPBE. On average rev-vdW-DF2 put the 7 from the gas 0.56 eV (77%) too low, the 5 splittings on the surface 0.29 eV (31%) too low and the 3 recombinations 0.28 eV (22%) too high. In rev-vdW-DF2, 29 differences between them of over 0.2 eV (0.87 on average) were 58% off, and 86% had the right sign. So rev-vdW-DF2 missed our pass mark (0.2 eV and 25%, with differences under 50% off and 85% right in sign). RPBE met it. Trends between faces are barely tested. No measured case had a halogen, a precursor or a large ligand, or was on Mo or a silicide.", "A random 162 steps were searched again on PET-MAD alone, about three times as hard and from another seed. In rev-vdW-DF2 its top was over 0.1 eV lower (about 14% of a typical barrier) in 24, and that much higher in 11. Only 10 of the lower ones were converged saddles that lead to the products, and those were at most 0.5 eV lower.", "As a test of the program alone, VASP made r²SCAN+rVV10 single points on the same structures for 1099 steps of smaller fragments without spin. Its barriers differed from our DFT code's by a mean 0.004 eV (0.6% of their mean size), and by at most 0.03."], "outcome": "The top is a saddle that was converged on DFT's forces, with a negative curvature along its mode. DFT relaxations from its two sides gave the structures before and after it. Those could stop at 0.05 eV/Å, so either may be a shelf and no true minimum.", "top_above_the_reactants_eV": {"rev-vdW-DF2": 0.27, "r²SCAN+rVV10": 0.2, "optB88-vdW": 0.4, "RPBE": 0.5, "range": "0.30 eV, 88% of their mean size (0.20 eV without RPBE)"}, "reaction_energy_eV": {"rev-vdW-DF2": -0.62, "r²SCAN+rVV10": -0.75, "optB88-vdW": -0.48, "RPBE": -0.38, "range": "0.37 eV, 66% of their mean size (0.27 eV without RPBE)", "signs": "agree"}, "rates": {"about": "By transition-state theory, at kT/h over the highest in free energy of the top and the two sides, with no tunnelling, diffusion or count of equivalent paths. Where two fragments meet, a constant is per site, and is to be multiplied by both coverages. The adsorbate's atoms vibrate harmonically on a rigid slab, with imaginary modes and those under 50 cm⁻¹ raised to that, which understates the entropy of what is loosely bound.", "°C": [200, 300, 400], "forward": {"rev-vdW-DF2_zero_point_change_to_the_top_eV": -0.14, "rev-vdW-DF2_prefactor_over_the_top_at_300_°C_per_s": "5.1e+12", "log10_rate_constant_per_s": {"rev-vdW-DF2": [11.4, 11.6, 11.8], "r²SCAN+rVV10": [12.0, 12.2, 12.3], "optB88-vdW": [9.9, 10.4, 10.8], "RPBE": [8.9, 9.6, 10.1], "range": [3.1, 2.6, 2.2], "range_without_RPBE": [2.1, 1.8, 1.5]}}, "backward": {"rev-vdW-DF2_zero_point_change_to_the_top_eV": 0.0, "rev-vdW-DF2_prefactor_over_the_top_at_300_°C_per_s": "7.8e+12", "log10_rate_constant_per_s": {"rev-vdW-DF2": [3.4, 5.1, 6.3], "r²SCAN+rVV10": [2.7, 4.5, 5.7], "optB88-vdW": [3.4, 5.1, 6.3], "RPBE": [3.5, 5.1, 6.3], "range": [0.8, 0.6, 0.6], "range_without_RPBE": [0.7, 0.6, 0.6]}}}, "in_rev-vdW-DF2": {"apart": {"CH2C*": "C to 3 Ir; C to 1 Ir", "CHC*": "C to 3 Ir; C to 2 Ir", "H*": "H to 2 Ir"}, "along_the_path": {"before": {"eV_against_the_top_on_the_structures_mesh": -0.13, "parting_C2–H3_Å": 1.1, "bonded": "C to 3 Ir; C to 1 Ir"}, "top": {"eV_against_the_top_on_the_structures_mesh": 0.0, "parting_C2–H3_Å": 1.44, "bonded": "C to 3 Ir; C to 2 Ir; H to 1 Ir"}, "after": {"eV_against_the_top_on_the_structures_mesh": -0.86, "parting_C2–H3_Å": 2.95, "bonded": "C to 3 Ir; C to 2 Ir; H to 2 Ir"}}, "at_the_top": {"bonds_to_the_slab_Å": {"C1–Ir(s)": [2.03, 2.04, 2.05], "C2–Ir(s)": [2.13, 2.27], "H3–Ir(s)": [1.69]}, "own_bonds_Å": {"C1–C2": 1.47, "C2–H4": 1.1}, "bader_charge_e": -0.46, "bader_charges_e": {"C1": -0.36, "C2": -0.2, "H3": 0.0, "H4": 0.1}, "work_function_eV": {"clean": 5.53, "with_it": 5.25}, "d_band_centre_of_the_bonded_atoms_when_clean_eV": -2.1, "largest_move_of_a_slab_atom_Å": 0.17, "wavenumbers_cm-1": "715i 332 400 446 477 554 666 895 1063 1105 1828 2973", "structure_Å": "C1 0.00 0.00 0.09; C2 -0.79 -0.81 1.02; H3 -0.02 -1.97 1.43; H4 -0.88 -0.49 2.07; Ir(s) 0.93 -1.09 -1.35; Ir(s) -1.26 0.71 -1.36; Ir(s) 1.22 1.50 -0.56; Ir(s) -2.66 -1.11 0.05; Ir(s) -0.53 -2.87 0.09"}}, "run_times": ["a search for a fragment's poses with the learned potential PET-MAD (76 atoms): 189 s on 16 vCPUs (Intel Xeon).", "a search for a step's saddles with the learned potential PET-MAD (76 atoms): 363 s on 16 vCPUs (AMD EPYC).", "rev-vdW-DF2 search for a saddle and its ends in our DFT code, with the learned potential PET-MAD choosing the steps (76 atoms): 449 s on 16 vCPUs (AMD EPYC).", "rev-vdW-DF2 relaxation of a slab in our DFT code (72 atoms): 37 s on 16 vCPUs (AMD EPYC).", "rev-vdW-DF2 single point on a slab in our DFT code, with a search for lower electronic states, 3 runs (72 to 76 atoms): 23 to 388 s each on 16 vCPUs (AMD EPYC).", "r²SCAN+rVV10 single point on a slab in our DFT code, with a search for lower electronic states, 2 runs (72 to 76 atoms): 120 to 186 s each on 16 vCPUs (AMD EPYC).", "optB88-vdW single point on a slab in our DFT code, with a search for lower electronic states, 2 runs (72 to 76 atoms): 48 to 103 s each on 16 vCPUs (AMD EPYC).", "RPBE single point on a slab in our DFT code, with a search for lower electronic states, 2 runs (72 to 76 atoms): 37 to 46 s each on 16 vCPUs (AMD EPYC).", "searches for saddles and their ends with a learned potential, and not DFT (76 atoms): 32 s on one shared H100.", "rev-vdW-DF2 force constants of an adsorbate by finite differences in our DFT code (76 atoms): 401 s on 16 vCPUs (AMD EPYC)."]}